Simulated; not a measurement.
{"material": "amorphous SiO₂/largely crystalline HfO₂ with an oxide layer of 50% B and 50% V", "family": "dipole layers between amorphous silica and largely crystalline hafnia", "design": {"dopant": "B", "codopant": "V", "share": 50}, "added_cations_1e14_per_cm2": {"B": 3.63, "V": 3.63}, "method": "Learned potentials made this structure. NEP89 quenched the two films, and PET-MAD relaxed them, and then, with every mass set to 25 u, melted the middle of the stack at 5000 K, held it at 3200 K for 4.5 ps, cooled it to 1400 K in 9 ps and then to 100 K, and relaxed it. r²SCAN at 500 eV (PAW, Γ point, dipole correction) then relaxed it for up to 12 steps, towards 0.12 eV/Å. Atoms tagged 0 stayed where the potentials put them, and those tagged 2 moved as one body. The undoped stacks' and crystalline oxides' values were calculated beforehand in the DFT code, with the same PAW files. A threshold shift is the vacuum step of a blank, which is the same stack with a layer of HfO₂, less this stack's.", "check_against_measurements": "This method missed its check: for six elements, differences between mean shifts were 0.32 V off, where 0.25 was allowed and predicting no change gives 0.44. That supports a large change's direction, and not its size. The other quantities are unchecked. No measured shift was compared for B. No measured shift was compared for V.", "limits": "There is no silicon channel, gate metal or fixed charge, and the layer was put at the interface by hand. The potentials have no explicit long-range electrostatics. PET-MAD's energies favour large dipoles more than r²SCAN's do, so it probably exaggerates differences between layers. The slab's free faces can set its gap. The melt's height is fixed by an assumed volume for each oxide, which the added thickness mostly repeats.", "note": "This is one small glass. Its step scatters from glass to glass by 0.6 to 1.2 V, depending on the layer, so only the mean of many is a prediction. A state's shares are as the DFT code divides it among the atoms, and another division would give other shares.", "zero_of_the_shifts": "The blank only adds HfO₂ to HfO₂, which should shift nothing, yet its vacuum step lies 0.26 ± 0.05 V from that of the stack with no layer, for an unknown cause. So the zero of these shifts is unsure by about that much, and those from the blank were mostly more negative than the measured ones. This layer's mean shift is negative from the blank and positive from the stack with no layer, so the calculation doesn't show which way it moves a threshold.", "threshold_shift_of_all_cells_V": {"mean": -0.164, "standard_error": 0.074, "cells": 119, "mean_from_the_stack_with_no_layer": 0.111}, "r2SCAN": {"vacuum_step_hafnia_less_silica_eV": -1.601, "slab_gap_eV": 2.552, "highest_filled_state_shares": {"O": 0.96, "Si": 0.0, "Hf": 0.04, "V": 0.0, "B": 0.0}, "lowest_empty_state_shares": {"O": 0.26, "Si": 0.0, "Hf": 0.03, "V": 0.7, "B": 0.01}, "threshold_shift_V": 0.633, "largest_force_left_eV_per_angstrom": 0.055, "dopants": {"B": {"effective_coordination_number": 2.96, "oxygen_bond_angstrom": 1.367, "share_of_its_oxygens_on_Si": 0.27, "share_of_its_oxygens_on_Hf": 0.45}, "V": {"effective_coordination_number": 3.79, "oxygen_bond_angstrom": 1.706, "share_of_its_oxygens_on_Si": 0.12, "share_of_its_oxygens_on_Hf": 0.62}}, "Si_O_Si_bridges": 44, "oxygens_on_one_Si": 8, "O_O_bonds": 0}, "structure_from_the_learned_potentials": {"cell_angstrom": [10.5, 10.5, 30.0], "elements": "O O O Si O O Si O O Si Si Si O O Si Si O Si O Si O Si Si Si O O Si O Si O O O Si Si O O Si O O Si O O Si O O O O O O O O O O Si O Si Si O O Si O O O O O O O O Si O O O O Hf Hf O O O O O O O O Hf Hf O O Hf O O O Hf O O O O Hf Hf O O O O Hf O Hf O O O Hf O Hf Hf O O O O O Hf Hf Hf O O O Hf Hf O O Hf O Hf O O O Hf O Hf O O O O Hf O Hf O O O O V O O V B V B O O O O O O B O O B O V O O", "tags": "011011110011110001000010000011011101011110111101000011001110011110001010212112212221211212111111112222111222212212111221122122111222221121122211111111111111111111111111", "positions_angstrom": [[9.99, 1.163, 5.663], [7.25, 1.01, 11.385], [7.956, 8.315, 13.906], [6.334, 0.602, 7.453], [10.37, 8.221, 9.554], [0.384, 10.066, 14.622], [8.889, 3.272, 13.647], [0.495, 9.295, 11.655], [8.33, 4.993, 8.155], [7.31, 4.896, 9.419], [0.016, 1.647, 9.544], [4.224, 8.666, 10.082], [8.304, 9.196, 10.87], [10.383, 2.812, 10.626], [10.016, 8.405, 8.043], [2.273, 7.023, 7.273], [2.165, 5.665, 6.375], [8.086, 5.993, 11.421], [5.89, 4.426, 8.739], [10.462, 2.546, 6.452], [2.137, 4.033, 8.444], [7.879, 7.685, 6.229], [2.035, 4.751, 13.6], [8.198, 4.75, 6.538], [9.816, 9.944, 7.543], [5.176, 10.099, 6.901], [4.969, 8.501, 7.123], [7.59, 0.715, 6.434], [6.711, 1.493, 12.832], [7.083, 6.387, 10.16], [8.616, 7.689, 7.667], [5.087, 1.393, 12.645], [0.312, 4.022, 11.54], [9.746, 8.448, 11.01], [2.608, 6.528, 8.798], [8.116, 4.418, 10.76], [9.007, 10.452, 6.218], [1.515, 3.64, 12.554], [3.485, 4.989, 10.71], [7.85, 0.115, 10.207], [2.809, 10.486, 12.159], [3.49, 7.952, 6.678], [3.693, 6.126, 11.87], [9.401, 6.949, 11.531], [9.206, 0.782, 9.723], [4.096, 7.456, 11.12], [8.546, 9.016, 5.466], [9.632, 4.357, 12.66], [6.987, 0.029, 8.818], [0.841, 7.789, 7.322], [8.214, 6.169, 5.696], [1.482, 3.083, 6.091], [0.918, 5.221, 14.714], [4.435, 10.41, 12.378], [6.249, 7.796, 6.385], [5.566, 3.624, 7.34], [2.266, 5.16, 9.622], [4.843, 6.021, 13.023], [1.298, 0.775, 10.0], [2.477, 4.132, 6.859], [10.492, 2.224, 8.035], [7.394, 2.944, 13.105], [5.006, 9.82, 10.936], [2.689, 9.185, 9.878], [2.33, 6.121, 12.755], [5.664, 2.043, 7.653], [4.088, 3.887, 6.712], [4.992, 8.235, 8.712], [1.791, 10.047, 10.947], [6.736, 4.058, 6.292], [0.874, 5.154, 10.488], [9.41, 3.754, 6.108], [3.545, 0.376, 22.52], [2.95, 0.59, 20.324], [2.133, 5.633, 23.005], [6.877, 2.218, 17.125], [2.508, 6.901, 18.685], [8.754, 2.134, 24.485], [8.755, 9.13, 24.486], [7.67, 8.874, 20.64], [1.018, 0.383, 22.72], [6.269, 3.884, 22.72], [0.696, 9.134, 24.532], [6.291, 5.716, 19.057], [10.049, 0.382, 24.112], [4.871, 5.88, 17.474], [3.161, 1.083, 18.374], [2.134, 9.133, 23.006], [6.163, 7.149, 14.591], [8.754, 5.634, 24.487], [2.278, 5.49, 20.955], [0.771, 3.999, 20.283], [5.689, 0.128, 19.001], [0.304, 2.763, 18.444], [9.833, 2.32, 20.664], [8.664, 0.386, 18.673], [3.497, 7.238, 20.432], [5.231, 1.912, 18.395], [8.797, 7.377, 22.528], [3.504, 9.131, 24.478], [8.797, 0.378, 22.529], [0.695, 2.134, 24.533], [4.034, 7.709, 17.125], [0.449, 6.222, 16.824], [4.216, 4.595, 15.951], [6.27, 0.385, 22.72], [3.544, 3.88, 22.522], [1.016, 3.883, 22.717], [4.797, 7.383, 24.107], [5.331, 8.993, 16.56], [7.385, 9.134, 23.013], [2.132, 2.134, 23.005], [7.473, 5.771, 20.796], [5.943, 2.133, 24.533], [4.827, 5.727, 20.541], [2.061, 8.529, 16.901], [2.088, 2.309, 20.975], [4.796, 0.382, 24.106], [10.049, 3.882, 24.111], [2.16, 2.591, 17.408], [4.53, 1.927, 20.407], [1.019, 7.382, 22.719], [6.27, 7.384, 22.722], [3.93, 3.884, 20.488], [4.797, 3.883, 24.106], [5.944, 5.633, 24.534], [7.601, 4.736, 17.652], [6.524, 9.391, 14.905], [7.689, 7.194, 18.638], [7.384, 2.134, 23.012], [3.502, 2.131, 24.476], [3.504, 5.634, 24.477], [0.697, 5.632, 24.532], [10.049, 7.382, 24.111], [0.867, 0.391, 19.602], [8.87, 7.106, 20.321], [3.546, 7.379, 22.521], [4.124, 2.833, 16.877], [10.425, 8.1, 18.903], [8.794, 3.881, 22.529], [7.384, 5.634, 23.014], [5.944, 9.135, 24.533], [6.85, 9.11, 18.823], [2.701, 9.105, 20.788], [5.033, 7.9, 19.098], [7.108, 0.599, 14.134], [7.461, 6.106, 12.909], [0.006, 1.017, 15.071], [9.421, 0.922, 16.503], [2.151, 4.587, 16.626], [10.079, 1.389, 19.321], [1.154, 5.33, 16.036], [1.083, 7.504, 17.859], [8.607, 0.174, 17.28], [6.12, 4.247, 15.454], [8.771, 3.742, 15.224], [4.95, 9.483, 13.622], [9.812, 1.924, 13.7], [1.398, 1.816, 15.766], [7.734, 9.719, 16.886], [4.93, 6.648, 14.216], [10.168, 5.55, 20.058], [3.975, 6.69, 15.22], [7.3, 7.163, 13.734], [3.349, 4.134, 14.264], [7.415, 3.678, 16.384], [5.6, 3.76, 19.189], [2.504, 3.865, 19.077]]}, "structure_after_r2SCAN": {"cell_angstrom": [10.5, 10.5, 30.0], "elements": "O O O Si O O Si O O Si Si Si O O Si Si O Si O Si O Si Si Si O O Si O Si O O O Si Si O O Si O O Si O O Si O O O O O O O O O O Si O Si Si O O Si O O O O O O O O Si O O O O Hf Hf O O O O O O O O Hf Hf O O Hf O O O Hf O O O O Hf Hf O O O O Hf O Hf O O O Hf O Hf Hf O O O O O Hf Hf Hf O O O Hf Hf O O Hf O Hf O O O Hf O Hf O O O O Hf O Hf O O O O V O O V B V B O O O O O O B O O B O V O O", "tags": "011011110011110001000010000011011101011110111101000011001110011110001010212112212221211212111111112222111222212212111221122122111222221121122211111111111111111111111111", "positions_angstrom": [[9.99, 1.163, 5.663], [7.23, 0.954, 11.384], [7.911, 8.274, 13.857], [6.334, 0.602, 7.453], [10.359, 8.188, 9.551], [0.418, 9.936, 14.446], [8.904, 3.159, 13.592], [0.481, 9.274, 11.639], [8.33, 4.993, 8.155], [7.31, 4.896, 9.419], [0.009, 1.619, 9.528], [4.213, 8.647, 10.077], [8.294, 9.157, 10.852], [10.358, 2.801, 10.582], [10.016, 8.405, 8.043], [2.273, 7.023, 7.273], [2.165, 5.665, 6.375], [8.088, 5.966, 11.417], [5.89, 4.426, 8.739], [10.462, 2.546, 6.452], [2.137, 4.033, 8.444], [7.879, 7.685, 6.229], [2.08, 4.658, 13.518], [8.198, 4.75, 6.538], [9.816, 9.944, 7.543], [5.176, 10.099, 6.901], [4.969, 8.501, 7.123], [7.59, 0.715, 6.434], [6.687, 1.434, 12.824], [7.083, 6.383, 10.168], [8.616, 7.689, 7.667], [5.062, 1.358, 12.649], [0.314, 3.987, 11.502], [9.736, 8.418, 11.005], [2.608, 6.528, 8.798], [8.119, 4.4, 10.751], [9.007, 10.452, 6.218], [1.541, 3.567, 12.466], [3.502, 4.956, 10.667], [7.848, 0.082, 10.2], [2.78, 10.474, 12.149], [3.49, 7.952, 6.678], [3.723, 6.08, 11.83], [9.402, 6.92, 11.54], [9.208, 0.75, 9.734], [4.101, 7.432, 11.112], [8.546, 9.016, 5.466], [9.65, 4.274, 12.651], [6.987, 0.029, 8.818], [0.841, 7.789, 7.322], [8.214, 6.169, 5.696], [1.482, 3.083, 6.091], [0.947, 5.089, 14.627], [4.399, 10.383, 12.37], [6.249, 7.796, 6.385], [5.566, 3.624, 7.34], [2.262, 5.157, 9.61], [4.884, 5.939, 12.964], [1.294, 0.756, 9.985], [2.477, 4.132, 6.859], [10.492, 2.224, 8.035], [7.388, 2.878, 13.088], [4.982, 9.804, 10.934], [2.677, 9.155, 9.879], [2.37, 6.055, 12.726], [5.664, 2.043, 7.653], [4.088, 3.887, 6.712], [4.992, 8.235, 8.712], [1.774, 10.026, 10.933], [6.736, 4.058, 6.292], [0.871, 5.148, 10.48], [9.41, 3.754, 6.108], [3.497, 0.178, 22.403], [2.909, 0.393, 20.214], [2.084, 5.434, 22.888], [6.856, 2.014, 17.02], [2.446, 6.714, 18.576], [8.705, 1.936, 24.367], [8.707, 8.932, 24.368], [7.608, 8.674, 20.521], [0.969, 0.185, 22.602], [6.22, 3.686, 22.603], [0.647, 8.936, 24.414], [6.258, 5.488, 18.952], [10.001, 0.184, 23.994], [4.841, 5.715, 17.385], [3.13, 0.883, 18.263], [2.085, 8.934, 22.888], [6.155, 7.059, 14.581], [8.706, 5.436, 24.37], [2.233, 5.277, 20.836], [0.721, 3.802, 20.164], [5.682, -0.038, 18.96], [0.271, 2.535, 18.311], [9.809, 2.14, 20.554], [8.651, 0.219, 18.551], [3.449, 7.045, 20.316], [5.19, 1.711, 18.293], [8.748, 7.179, 22.41], [3.455, 8.932, 24.361], [8.749, 0.18, 22.411], [0.646, 1.936, 24.415], [3.966, 7.546, 17.029], [0.414, 5.982, 16.766], [4.234, 4.404, 15.874], [6.221, 0.187, 22.602], [3.495, 3.682, 22.404], [0.967, 3.684, 22.6], [4.748, 7.184, 23.989], [5.244, 8.864, 16.513], [7.337, 8.936, 22.895], [2.083, 1.936, 22.887], [7.428, 5.574, 20.683], [5.894, 1.935, 24.416], [4.776, 5.534, 20.407], [1.972, 8.325, 16.787], [2.049, 2.12, 20.858], [4.748, 0.184, 23.988], [10.001, 3.684, 23.994], [2.141, 2.394, 17.291], [4.479, 1.745, 20.296], [0.97, 7.184, 22.601], [6.222, 7.186, 22.604], [3.877, 3.691, 20.376], [4.748, 3.684, 23.988], [5.895, 5.434, 24.416], [7.629, 4.502, 17.62], [6.465, 9.315, 14.868], [7.624, 6.993, 18.523], [7.335, 1.936, 22.894], [3.453, 1.933, 24.358], [3.455, 5.436, 24.359], [0.648, 5.434, 24.414], [10.0, 7.184, 23.993], [0.837, 0.181, 19.501], [8.807, 6.922, 20.2], [3.497, 7.18, 22.403], [4.106, 2.628, 16.752], [10.34, 7.912, 18.78], [8.746, 3.683, 22.411], [7.336, 5.435, 22.896], [5.895, 8.937, 24.415], [6.761, 8.902, 18.706], [2.643, 8.906, 20.678], [4.941, 7.756, 18.999], [7.066, 0.531, 14.124], [7.485, 6.03, 12.916], [-0.023, 0.856, 14.934], [9.385, 0.684, 16.344], [2.154, 4.394, 16.532], [10.055, 1.188, 19.217], [1.154, 5.139, 15.952], [1.01, 7.304, 17.758], [8.566, -0.009, 17.165], [6.153, 4.093, 15.408], [8.821, 3.554, 15.194], [4.892, 9.431, 13.6], [9.785, 1.78, 13.569], [1.35, 1.668, 15.638], [7.663, 9.549, 16.798], [4.939, 6.535, 14.174], [10.126, 5.359, 19.976], [3.96, 6.539, 15.149], [7.294, 7.099, 13.718], [3.389, 4.016, 14.167], [7.437, 3.478, 16.325], [5.555, 3.554, 19.073], [2.465, 3.66, 18.955]]}, "run_times": ["melt and quench of 2 cells with the learned potential PET-MAD, 64 runs (168 atoms): 3,073 to 8,856 s each on 4 vCPUs (AMD EPYC, Intel Xeon).", "r²SCAN relaxation, 128 runs (168 atoms): 133 to 904 s each on 16 vCPUs (AMD EPYC, Intel Xeon).", "HSE06 single point, 4 runs (168 atoms): 426 to 1,150 s each on 16 vCPUs (AMD EPYC, Intel Xeon)."]}